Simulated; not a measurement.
{"formula": "CuHgGeF6", "space_group": "C2", "property": "relaxed structure and formation energy", "method": {"name": "r²SCAN", "program": "dft", "known_error": "On layered and molecular crystals in our tests, it missed measured formation enthalpies by 0.09 eV per atom on average, and without dispersion forces made volumes 4% too large. Its competing phases and elements may have used any of our builds. Put on one zero, their energies agreed within 0.13 meV per atom in nine of ten, but about one magnetic run in fifty ended in another state."}, "notes": ["A learned potential took the relaxation's first steps, and DFT finished it. No distortion of lower symmetry was looked for, except any that an order of spins or orbitals brings, so the crystal may be unstable against one.", "The values with spin–orbit coupling rest on a further run, with no atom moved and the spins started along c. All the others leave it out.", "The hull is built from a list of measured and predicted phases of these elements, in the same method. Most of those were relaxed by a learned potential and then loosely by DFT, which in a few left the potential's cell as it was.", "In our tests the cohesive energies of 22 transition metals missed by 0.4 eV per atom on average, and a compound carries its elements' errors in proportion.", "The states at the Fermi level are averaged over about 0.1 eV.", "A label such as Hg1 counts that element's sites, in the structure's order.", "Our list of phases has no other structure of this formula, so none was compared.", "Without a U, r²SCAN can turn an insulating oxide or halide with moments into a metal.", "r²SCAN can give a metal moments that are too large, or that the real one lacks, and can choose the wrong order."], "caution": "Some of these results are doubtful; see the notes after them.", "values": {"formation_energy_eV_per_atom": -2.052, "energy_above_hull_meV_per_atom": 45, "cohesive_energy_eV_per_atom": 3.55, "band_gap_eV": 0.0, "states_at_fermi_level_per_eV_per_atom": 0.54, "unenhanced_sommerfeld_coefficient_mJ_per_K2_per_mol_of_atoms": 1.28, "density_g_per_cm3": 4.32, "volume_Å3_per_atom": 19.26, "magnetic_order": "ferromagnetic", "kind_of_order_is_decided_in_this_method": false, "net_moment_μB_per_formula_unit": 0.63, "formation_energy_with_spin_orbit_eV_per_atom": -2.048, "band_gap_with_spin_orbit_eV": 0.0, "states_at_fermi_level_with_spin_orbit_per_eV_per_atom": 0.51, "dimensions_of_bonding": 2, "is_polar": true, "nearest_neighbours_Å": {"Ge–F": 1.78, "Cu–F": 2.0, "Hg–Hg": 2.65}, "neighbours": {"Cu": "6 F (4 at 2.00 to 2.03 and 2 at 2.28 to 2.35 Å)", "Hg1 and Hg2": "2 Hg at 2.65 Å (178° apart)", "Ge": "6 F at 1.78 to 1.83 Å [GeF₆ octahedron, angles 83 to 94°]", "F1 and F2": "1 Ge at 1.78 to 1.79 Å and 1 Cu at 2.28 to 2.35 Å (Ge–F–Cu 96 to 98°)", "F3, F4, F5 and F6": "1 Ge at 1.82 to 1.83 Å and 1 Cu at 2.00 to 2.03 Å (Ge–F–Cu 100 to 108°)"}, "shortest_distances_of_other_pairs_Å": {"Cu–Ge": 2.97, "Cu–Hg": 3.84}, "lowest_mixture_of_other_formulas": [{"formula": "CuGeF6", "space_group": "P-1", "share_of_atoms": 0.593, "formation_energy_eV_per_atom": -2.34, "structure_is_by_analogy": true}, {"formula": "Hg3GeF6", "space_group": "R-3", "share_of_atoms": 0.37, "formation_energy_eV_per_atom": -1.917, "structure_is_from": "our own calculations"}, {"formula": "Cu", "share_of_atoms": 0.037}], "energy_above_that_mixture_meV_per_atom": 45}, "structure": {"cell": {"a": 14.759, "b": 9.081, "c": 5.308, "beta": 102.94}, "sites": [["Cu", "4c", 0.2414, 0, 0.2326], ["Hg", "2a", 0, 0.4224, 0], ["Hg", "2b", 0, 0.4168, 0.5], ["Ge", "4c", 0.2396, 0.1612, 0.7455], ["F", "4c", 0.1638, 0.1642, 0.4331], ["F", "4c", 0.1729, 0.2981, 0.8647], ["F", "4c", 0.1751, 0.014, 0.8579], ["F", "4c", 0.1826, 0.6394, 0.9361], ["F", "4c", 0.1879, 0.8102, 0.3252], ["F", "4c", 0.1907, 0.5307, 0.3933]], "relaxed_in": "r²SCAN", "before_relaxation": {"source": "a calculated one from the Alexandria database", "space_group": "P312", "cell": {"a": 5.383, "c": 6.452}, "sites": [["Cu", "1a", 0, 0, 0], ["Hg", "1d", "1/3", "2/3", 0.5], ["Ge", "1e", "2/3", "1/3", 0], ["F", "6l", 0.3737, 0.0626, 0.8382]]}}, "notes_on_the_results": {"notes": ["The crystal's relaxation began in space group P312 with 9 atoms in the primitive cell, and didn't keep that symmetry.", "Through its 6 F, Cu shares edges with 3 Ge. Through its 6 F, Ge shares edges with 3 Cu. That count leaves out Hg.", "The strongest bonds, judged by their lengths, form layers and chains, and the shortest contact between those is Hg–F at 3.02 Å.", "The formation energy is relative to fcc Cu, solid Hg, diamond Ge and F₂ molecules.", "The magnetic order is undecided, since an order that lay near or below parallel spins in rougher runs has no final run on this structure."]}, "run_times": {"relaxation_and_ground_state": ["The learned potential PET-MAD, first guess at the structure, which DFT may not use (9 atoms): 9 s on 4 vCPUs (Intel Xeon).", "r²SCAN single point, 9 runs (spin-polarised): from 30 s (9 atoms, 81 k-points, light settings) to 67 s (9 atoms, 192 k-points, light settings) on 4 vCPUs (Intel Xeon), summing to 6.6 min.", "r²SCAN relaxation, 2 runs (9 atoms, spin-polarised): 82 s (700 k-points, 2 steps) and 2.1 min (294 k-points, 11 steps) on 16 vCPUs (Intel Xeon).", "r²SCAN single point, 6 runs (9 atoms, light settings): from 9 s (144 k-points) to 23 s (192 k-points, spin-polarised) on 4 vCPUs (Intel Xeon), summing to 1.9 min.", "r²SCAN single point, 10 runs (spin-polarised): from 11 s (18 atoms, 72 k-points, light settings) to 79 s (18 atoms, 270 k-points) on 16 vCPUs, summing to 5.2 min.", "r²SCAN relaxation, 14 runs (spin-polarised): from 20 s (18 atoms, 60 k-points, 2 steps) to 4.5 min (18 atoms, 384 k-points, 2 steps) on 16 vCPUs (Intel Xeon), summing to 27 min.", "r²SCAN relaxation, unconverged (36 atoms, 75 k-points, spin-polarised, 31 steps): 30 min on 16 vCPUs (Intel Xeon).", "r²SCAN single point with band energies (18 atoms, 270 k-points, bands at 186 k-points, spin-polarised): 3.4 min on 16 vCPUs (Intel Xeon).", "r²SCAN single point with density of states (18 atoms, 60 k-points, 480-point k-mesh for the density of states, spin-polarised): 55 s on 16 vCPUs (Intel Xeon).", "r²SCAN+SOC single point with density of states (18 atoms, 60 k-points, 480-point k-mesh for the density of states): 4.1 min on 16 vCPUs (Intel Xeon).", "Together these used 21 vCPU-hours."]}}